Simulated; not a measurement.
{"formula": "ZrMnAs2", "space_group": "P4/nmm", "property": "magnetic ground state among collinear orders", "method": {"name": "r²SCAN", "program": "dft", "known_error": "On metals of V to Ni other than oxides and halides in our tests, it told rightly whether a magnet has a net moment or is an antiferromagnet in 82 of 96, made strong magnets' net moments 14% too large on average, and gave moments to 13 of 22 that have no magnetic order. Its competing phases and elements may have used any of our builds. Put on one zero, their energies agreed within 0.13 meV per atom in nine of ten, but about one magnetic run in fifty ended in another state."}, "notes": ["The moments are spins alone, and a site's is that within a sphere whose radius is about 0.4 of its atom's shortest bond.", "Moments that are too large can reverse the polarisation's sign, as they do in iron.", "In our tests r²SCAN made most magnetic metals' net moments too large, a few by over half. A weak moment can be several times too large, and even a large one may not be real."], "caution": "Some of these results are doubtful; see the notes after them.", "structure": {"origin_choice": 2, "cell": {"a": 3.799, "c": 9.665}, "sites": [["Zr", "2c", 0.25, 0.25, 0.2797], ["Mn", "2a", 0.75, 0.25, 0], ["As", "2b", 0.75, 0.25, 0.5], ["As", "2c", 0.25, 0.25, 0.8204]], "relaxed_in": "r²SCAN", "starting_structure": "a calculated one from the Alexandria database"}, "values": {"magnetic_order": "ferromagnetic", "kind_of_order_is_decided_in_this_method": true, "net_moment_μB_per_formula_unit": 3.5, "magnetisation_T": 0.58, "site_moments_μB": {"Zr": -0.05, "Mn": 3.47}, "spin_polarisation_at_fermi_level_percent": -56, "list_of_orders": [{"order": "parallel spins", "energy_meV_per_magnetic_atom": 0}, {"order": "spins opposed in none of the Mn–Mn pairs at 2.68 Å and all at 9.67 Å", "energy_meV_per_magnetic_atom": 9.1}, {"order": "spins opposed in 1/4 of the Mn–Mn pairs at 2.68 Å and all at 9.67 Å", "energy_meV_per_magnetic_atom": 32}, {"order": "spins opposed in 1/4 of the Mn–Mn pairs at 2.68 Å and none at 9.67 Å", "energy_meV_per_magnetic_atom": 39}, {"order": "spins opposed in all of the Mn–Mn pairs at 2.68 Å and all at 9.67 Å", "energy_meV_per_magnetic_atom": 213}]}, "ground_state": {"method": "r²SCAN", "program": "dft", "energy_above_hull_meV_per_atom": 126}, "notes_on_the_results": {"notes": ["By their coarse meshes of k-points, the list's energies can be several meV off.", "The polarisation is averaged over about 0.1 eV, and is negative since it favours the minority spin.", "This is the lowest state found from 11 collinear starts. The list's distances and energies, per Mn, are from rougher runs with fewer k-points, on the structure relaxed from parallel spins. With the two compared states relaxed and with the full k-points, the best other state lies 5.2 meV per Mn higher. The list leaves out further states, from +66 up."]}}